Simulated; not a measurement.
{"formula": "Fr2BiCuBr6", "space_group": "Fm-3m", "property": "Bader charges", "method": {"name": "r²SCAN+rVV10, with Bader's analysis of the density", "program": "our DFT code", "known_error": "In our tests on over 100 crystals, our DFT code's and VASP's mean charges of an element differed by 0.01 e in the median, and by about 0.3 e at most, in perchlorates, where our DFT code's match a calculation with all the electrons."}, "notes": ["A Bader charge is not an oxidation state: in a salt it's usually smaller, and in an alloy it also counts how the atoms share the space.", "Our own script averages the atoms' charges, and gives any maximum of the density on a bond between two like atoms of a non-metal or metalloid to those atoms.", "The values leave out spin–orbit coupling.", "The remaining notes are on the crystal's structure and ground state.", "Nearly all the compounds of Fr from which the hull is built are copies of like elements' compounds, so a missing competing phase is likelier than usual.", "r²SCAN binds monovalent Cu in halides too weakly against divalent Cu and the metal, by 0.3 to 0.5 eV for each Cu atom in our tests against measurement. So it makes the real CuCl, CuBr and CuI unstable, and halides with less Cu too stable.", "r²SCAN+rVV10 puts Cu's and Ag's filled d levels too high, so such a compound's gap is typically 1 to 2 eV too narrow, and can close.", "With spin–orbit coupling a gap in r²SCAN+rVV10 is usually too narrow, so it needn't be nearer the real one than the gap without."], "structure": {"cell": {"a": 10.997}, "sites": [["Fr", "8c", 0.25, 0.25, 0.25], ["Bi", "4a", 0, 0, 0], ["Cu", "4b", 0.5, 0.5, 0.5], ["Br", "24e", 0.2607, 0, 0]], "relaxed_in": "r²SCAN+rVV10", "starting_structure": "a guess, made by putting other elements into another crystal's structure, with its cell estimated from like compounds, by learned potentials and a fit to DFT's volumes"}, "values": {"mean_charges_e": {"Fr": 0.86, "Bi": 1.43, "Cu": 0.66, "Br": -0.64}, "mean_basin_volumes_Å3": {"Fr": 41.9, "Bi": 22.2, "Cu": 12.8, "Br": 35.6}}, "ground_state": {"method": "r²SCAN+rVV10", "program": "our DFT code", "energy_above_hull_meV_per_atom": 13, "magnetic_order": "none"}, "run_times": {"this_property": ["Our DFT code, r²SCAN+rVV10 single point with Bader charges (10 atoms, 5×5×5 k-mesh): 37 s on 4 vCPUs (Intel Xeon)."]}}